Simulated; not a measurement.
{"formula": "MnGeN2", "space_group": "Pna2_1", "property": "piezoelectric response", "method": {"name": "r²SCAN, from the Berry phases and stresses of strained cells, the Born charges and the vibrations at Γ, at 0 K, with those charges from Berry phases, and with the electronic permittivity in HSE06, in its magnetic order", "program": "dft", "known_error": "In our tests of r²SCAN on three crystals like wurtzite, d₃₃ was 2 to 20% from the measured one, and a soft crystal's coefficients, or those whose electrons' and atoms' parts largely cancel, can be much further off; none of those tests was on a magnet."}, "notes": ["The coefficients are the independent ones of one domain, in Voigt's notation, with x along a and y in the plane of a and b. e is for a held strain, and d for a free crystal.", "The remaining notes are on the crystal's structure and ground state.", "A real form can lie above another if it is made at high pressure or temperature. DFT can also misrank two forms, as r²SCAN puts rutile above anatase, and hcp Co above bcc.", "r²SCAN can choose the wrong magnetic order, or give one to a crystal that really has none."], "caution": "Some of these results are doubtful; see the notes after them.", "structure": {"cell": {"a": 5.451, "b": 6.61, "c": 5.256}, "sites": [["Mn", "4a", 0.0781, 0.125, 0], ["Ge", "4a", 0.0722, 0.625, 0.0008], ["N", "4a", 0.0625, 0.6048, 0.355], ["N", "4a", 0.1018, 0.1459, 0.3978]], "relaxed_in": "r²SCAN", "starting_structure": "a calculated one from the Materials Project"}, "values": {"largest_longitudinal_e_C_per_m2": 0.6, "largest_longitudinal_d_pC_per_N": 3.4, "largest_shear_d_pC_per_N": 5.0, "size_of_hydrostatic_d_pC_per_N": 0.6, "largest_longitudinal_g_mV_m_per_N": 34.2, "largest_thickness_coupling_k2_percent": 1.2, "largest_shear_thickness_coupling_k2_percent": 2.4, "largest_clamped_film_e31f_C_per_m2": 0.71, "largest_harvesting_figure_GPa": 5.2, "e_C_per_m2": {"e15": -0.3, "e24": -0.16, "e31": -0.34, "e32": -0.48, "e33": 0.6}, "d_pC_per_N": {"d15": -4.6, "d24": -2.2, "d31": -1.5, "d32": -2.6, "d33": 3.4}, "elastic_constants_GPa": {"C11": 262, "C12": 116, "C13": 100, "C22": 274, "C23": 116, "C33": 309, "C44": 70.9, "C55": 63.7, "C66": 76.9}}, "ground_state": {"method": "r²SCAN", "program": "dft", "energy_above_hull_meV_per_atom": 7, "magnetic_order": "antiferromagnetic"}, "notes_on_the_results": {"notes": ["Perturbation theory here doesn't take r²SCAN with spin, so the electronic permittivity, on which k² and g rest in part, is HSE06's. The field's k-mesh was a little too coarse. So HSE06's response is corrected by half of the change that PBEsol+U shows from that mesh to a converged one, since HSE06's electronic permittivity changed by about that share in our tests. Uncorrected, the mean electronic permittivity is 5.48. In our tests HSE06's electronic permittivity was 5% below the measured one in MnO, and 7 to 25% below PBEsol+U's in four oxides.", "The longitudinal e is largest in size along c, at +0.60 C/m². Of that, −0.91 comes from the electrons with the atoms held, and +1.51 from the atoms' shifts, to which the vibration at 561 cm⁻¹ (83% N and 15% Ge, by kinetic energy) gives +0.79.", "A plate's most nearly longitudinal thickness vibration has a coupling k² of up to 1.2%, with the plate's normal along c. Along it, the static permittivity with the cell held is 10.7, and the stiffness against stretching is 309 GPa. A shear thickness vibration's k² is up to 2.4%, with the normal along (x, y, z) = (0.00, 0.56, 0.83). Its motion is along (x, y, z) = (0.00, 0.87, −0.50), with an e of 0.44 C/m² in size and a stiffness at zero field of 84.4 GPa. The static permittivity along that normal is 10.4.", "In a film that its substrate holds in the plane, the transverse coefficient e₃₁,f, which is the charge on its faces for a stretch in the plane, is up to 0.71 C/m² in size, with the film's normal along c. With that normal, e₃₁,f is −0.71 C/m² for a stretch along (x, y, z) = (0.00, 1.00, 0.00), against −0.54 for one across that. Of the −0.71, +0.85 comes from the electrons with the atoms held, and −1.56 from the atoms' shifts. The harvesting figure e₃₁,f²/ε is up to 5.2 GPa, with the normal along c, where the film's relative permittivity is 10.8.", "In size, the largest longitudinal d is 3.4 pC/N, along c. The largest voltage coefficient g of a plate with electrodes on its faces, which is d over the free crystal's permittivity, both along its normal, is 34.2 mV m/N, along c. The largest shear coefficient of any cut is 5.0 pC/N in size, with the field along (x, y, z) = (0.00, 0.54, 0.84), and the shear in a plane that contains the field. The hydrostatic coefficient, which is the polarisation that an equal pressure on all sides gives, is 0.6 pC/N in size. For a field along the polar axis, in whichever sense gives the larger result, the least of the three principal strain coefficients is −2.6 pC/N.", "For comparison, the crystal was relaxed again and calculated wholly in PBEsol, with a U of 3.9 eV on Mn. Its volume there is 1.9% larger. That gives a largest longitudinal e of 0.75 C/m² and d of 4.2 pC/N. That relaxation, and any run in PBEsol with phonons or Berry phases, count in this record's times, but not in its values.", "The remaining notes are on the crystal's structure and ground state.", "The crystal lies 7 meV per atom above another structure of this formula, one from our own calculations in space group I-42d.", "Without a U, the gap in r²SCAN of a compound with moments on an open d shell can be several times too narrow."]}, "run_times": {"this_property": ["r²SCAN finite-difference Γ-point phonons with their ground state (16 atoms, 72 k-points, spin-polarised): 11 min on 16 vCPUs (AMD EPYC).", "r²SCAN single point with Berry-phase polarisation, 32 runs (16 atoms, spin-polarised): from 37 s (100 k-points) to 2.5 min (180 k-points) on 16 vCPUs (AMD EPYC), summing to 50 min.", "HSE06 single point (16 atoms, 24 k-points, spin-polarised): 39 s on 16 vCPUs (AMD EPYC).", "HSE06 DFPT permittivity and Born charges with their ground state (16 atoms, 24 k-points, spin-polarised): 30 min on 16 vCPUs (AMD EPYC).", "PBEsol+U single point (16 atoms, 54 k-points, spin-polarised): 19 s on 4 vCPUs (AMD EPYC).", "PBEsol+U single point, 2 runs (16 atoms, 200 k-points, spin-polarised): 18 to 19 s each on 16 vCPUs (AMD EPYC).", "PBEsol+U single point with band energies, 4 runs (16 atoms, 200 k-points, spin-polarised): from 20 s to 28 s (both of those: bands at 10 k-points) on 16 vCPUs (AMD EPYC), summing to 1.7 min.", "PBEsol+U DFPT permittivity and Born charges with their ground state (16 atoms, 24 k-points, spin-polarised): 66 s on 16 vCPUs (AMD EPYC).", "PBEsol+U DFPT permittivity and Born charges with their ground state (16 atoms, 72 k-points, 576-point k-mesh for the field's response in a reduced basis, spin-polarised): 5.2 min on 32 vCPUs (AMD EPYC).", "PBEsol+U relaxation (16 atoms, 54 k-points, spin-polarised, 5 steps): 14 s on 16 vCPUs (AMD EPYC).", "PBEsol+U DFPT Γ-point phonons, permittivity and Born charges with their ground state (16 atoms, 72 k-points, spin-polarised): 19 min on 16 vCPUs (AMD EPYC).", "PBEsol+U single point with Berry-phase polarisation, 3 runs (16 atoms, 100 k-points, spin-polarised): 1.7 to 1.9 min each on 4 vCPUs (AMD EPYC), summing to 5.3 min.", "PBEsol+U single point with Berry-phase polarisation, 4 runs (16 atoms, 100 k-points, spin-polarised): 33 to 78 s each on 16 vCPUs (AMD EPYC), summing to 4.0 min.", "Together these used 35 vCPU-hours."]}}